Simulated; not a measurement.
{"formula": "Mg2Ga2SeS4", "space_group": "P-3m1", "property": "point defect", "of": {"defect": "Mg vacancy"}, "method": {"name": "r²SCAN+rVV10 supercell at one k-point, searched from several starting structures in PBEsol, corrected for its size, and set against HSE06's band edges", "program": "VASP 6.6.1, with our DFT code for the band edges and the permittivity, and pydefect 0.10.1 for the correction", "known_error": "This sort of defect wasn't checked systematically, but donors' levels deeper than 0.1 eV were 0.4 eV from measured ones on average, and anion vacancies' 0.6 eV; formation energies were 0.5 eV off for Schottky and Frenkel pairs, nearly all in halides, and a like calculation of neutral oxygen vacancies was 0.8 eV off."}, "notes": ["Charges from +2 to −2 were calculated, in a supercell of 63 atoms whose images lie 9.9 Å apart. There, at one mean-value k-point, away from Γ, VASP relaxed 26 defect structures with PBEsol, and then, with r²SCAN+rVV10, the best at each charge that the defect held. A relaxation stops, often at its first step in the second functional, once it is predicted to gain under 4 meV more in the first or 8 meV in the second, and that gain is counted. One that runs out of steps may have up to 50 meV left. The size correction (after Kumagai and Oba) uses a static permittivity of 7.3 to 10.8 by axis."], "caution": "Some of these results are doubtful; see the notes after them.", "values": {"host_band_gap_eV": 1.34, "stable_charges": [2, 0, -1, -2], "transition_levels": [{"charges": "+2/0", "above_valence_band_eV": 0.27, "below_conduction_band_eV": 1.07}, {"charges": "0/-1", "above_valence_band_eV": 0.39, "below_conduction_band_eV": 0.95}, {"charges": "-1/-2", "above_valence_band_eV": 0.44, "below_conduction_band_eV": 0.9}], "formation_energy_with_fermi_level_at_valence_band_top_eV": {"+2": 1.44, "+1": 2.29, "0": 1.97, "-1": 2.36, "-2": 2.8}, "formation_energy_with_fermi_level_in_mid_gap_eV": 1.46, "growth_for_these_energies": {"favours_the_defect": "most", "chemical_potentials_from_elements_at_0_K_eV": {"Mg": -3.21}, "in_equilibrium_with": ["the phases into which the crystal would decompose, in its place", "elemental Se", "solid MgS from the Materials Project", "solid MgGa₂S₄ from the Materials Project", "solid Mg₃Ga₄Se₄S₅ from our own calculations"]}, "opposite_growth": {"chemical_potentials_from_elements_at_0_K_eV": {"Mg": -2.27}, "in_equilibrium_with": ["the phases into which the crystal would decompose, in its place", "solid MgS from the Materials Project", "solid MgGa₂S₄ from the Materials Project", "solid GaS from the Materials Project"], "adds_to_formation_energy_eV": 0.94}, "unpaired_electrons": {"+2": 0, "0": 0, "-1": 1, "-2": 0}}, "structure": {"cell": {"a": 3.734, "c": 15.343}, "sites": [["Mg", "2d", "1/3", "2/3", 0.1056], ["Ga", "2d", "1/3", "2/3", 0.6661], ["Se", "1a", 0, 0, 0], ["S", "2d", "1/3", "2/3", 0.3971], ["S", "2d", "1/3", "2/3", 0.8084]], "relaxed_in": "r²SCAN+rVV10", "starting_structure": "a calculated one, made by putting other elements into a structure from the Materials Project or the Crystallography Open Database and relaxing it with the learned potential PET-OMat"}, "ground_state": {"method": "r²SCAN+rVV10", "program": "our DFT code", "energy_above_hull_meV_per_atom": 42, "magnetic_order": "none"}, "notes_on_the_results": {"notes": ["Aligned by the mean electrostatic potential, HSE06's valence-band top lies 0.27 eV below r²SCAN+rVV10's, and its conduction-band bottom 0.19 eV above r²SCAN+rVV10's, whose gap is 0.88 eV with the supercell's settings. Unless it is said below, a deep level stays put while those edges move, so its depth changes by that edge's shift.", "The level (+2/0) takes more than one electron at once (negative U), and there the charge +1 lies 0.59 eV higher. At a charge of −1 the hole has a wide orbital made of the band's own states, so that hole's energy is counted from the valence-band top, and moves with it from r²SCAN to HSE06.", "At a charge of −2, its 3 nearest S (at first 2.53 Å away) move about 0.1 Å inwards, and its 3 nearest Se (at first 2.70 Å away) move about 0.05 Å outwards. At a charge of −1, with one unpaired electron and 91% of the atoms' spin on seven Se, its 3 nearest S (at first 2.53 Å away) move about 0.1 Å inwards, and its 3 nearest Se (at first 2.70 Å away) move about 0.05 Å outwards. At a charge of 0, its 3 nearest S (at first 2.53 Å away) move about 0.05 Å inwards, and its 3 nearest Se (at first 2.70 Å away) move by up to 0.1 Å outwards and 0.5 Å inwards, and two Se have formed a bond of 2.55 Å. At a charge of +2, one Se atom nearby moves 2.2 Å, into the empty site, and then has 2 Se at 2.55 to 2.61 Å and 3 S at 2.57 to 3.11 Å.", "These energies put the crystal 42 meV per atom above its competing phases of other formulas, so it is taken as level with them, which narrows the chemical potentials' range or fixes them.", "The following capture's numbers are only for information, and aren't settled, since a carrier has a wide orbital, which so small a cell confines. At a charge of −1 the defect can capture an electron from the conduction-band bottom, which frees 0.90 eV. The atoms then move, by 1.6 amu^½ Å in mass-weighted distance, and give 0.36 eV to phonons, so the emission peaks at 0.54 eV. Of that relaxation, 0.17 eV is the correction for the cell's size, mostly for the ions' polarisation beyond it. The motion and its forces are only those within the cell. By the forces that set off that motion, the phonons' mean energy is 39 meV, and so the Huang–Rhys factor is 9.1. That makes the band 0.28 eV wide at half its height in the cold, and 0.35 eV at 300 K. The two states' parabolas cross 0.20 eV up, which is the classical barrier to capture without light. Any error in HSE06's gap passes into these energies.", "At a charge of 0 or above, the vacancy's holes can bond the anions around it in many ways. So further starting structures brought those anions together, or moved one towards the empty site. The most promising new structures, if any, were also relaxed in r²SCAN+rVV10, and count where it finds them clearly lower. A still lower one isn't ruled out. That near the valence-band top, and at so high a charge, (+2/0) may not lie in the gap at all, given the error of the correction for the cell's size.", "The level (+2/0) lies inside r²SCAN's own valence band, and would leave the gap if it moved with that edge to HSE06's. The charge −1 is stable by only 0.03 eV, which is within this method's error, so it may not be stable at all. At a charge of +2 it has in effect become Se on Mg's site beside a vacancy of Se. No barrier to that change was calculated, so a plain vacancy may persist, with other levels. Only the nearest neighbours are listed, so longer bonds may be left out.", "The remaining notes are on the crystal's structure and ground state.", "At its size, the gap in r²SCAN+rVV10 is typically 20 to 40% too narrow, by our tests, and can be under half the real one."]}, "run_times": {"this_property": ["Our DFT code, r²SCAN single point (9 atoms, 72 k-points): 4 s on 4 vCPUs (Intel Xeon 6975P-C).", "Our DFT code, r²SCAN single point (9 atoms, 300 k-points): 3 s on 16 vCPUs (AMD EPYC).", "Our DFT code, r²SCAN single point with band energies, 3 runs (9 atoms, 144 k-points): from 10 s (bands at 4 k-points) to 38 s (bands at 95 k-points) on 4 vCPUs, summing to 61 s.", "Our DFT code, HSE06 single point (9 atoms, 98 k-points): 23 s on 16 vCPUs (Intel Xeon).", "Our DFT code, r²SCAN DFPT Γ-point phonons, permittivity and Born charges with their ground state (9 atoms, 144 k-points, 432-point k-mesh for the density and further k-points of its own for the field's response): 3.1 min on 4 vCPUs (Intel Xeon 6975P-C).", "pydefect, finite-size charge corrections, 22 runs: 2 to 3 s each on 4 vCPUs, summing to 45 s.", "Its runs, timed or not, include those on the perfect crystal, and any on an element, but not those behind its hull of competing phases."]}}